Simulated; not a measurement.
{"material": "amorphous Zn₄₀Sn₃₁Al₁₉Ga₁₀ oxide", "nominal_atomic_percent": {"Al": 7.74, "Ga": 4.07, "O": 59.27, "Sn": 12.63, "Zn": 16.29}, "how_its_cells_were_made": "The learned potential PET-MAD-S 1.6 cooled 6 melts of about 102 atoms (starting temperature 3100 to 3800 K) at 69 to 85 K/ps, with its pressure corrected to DFT's, to 45% of their starting temperature, and then to 300 K in a few ps. VASP, in r²SCAN+rVV10 without spin, then relaxed each glass's atoms and volume at 0 K. Springs kept the hot anions from pairing. So fast a quench leaves more disorder than a real glass has, and the composition may really crystallise or unmix.", "cell": "Number 5 of 6. One cell's values scatter about the glass's.", "atoms_in_the_cell": {"Al": 7, "Ga": 5, "O": 60, "Sn": 13, "Zn": 16}, "structure": {"method": "A learned potential's quench, last relaxed in r²SCAN+rVV10 by our DFT code.", "cubic_cell_side_angstrom": 10.674, "positions_angstrom": {"Al": [[4.1, 4.91, 4.09], [8.0, 5.2, 0.8], [0.72, 1.33, 9.49], [7.1, 4.1, 7.1], [5.0, 4.49, 1.07], [8.51, 10.15, 2.94], [1.71, 3.85, 4.38]], "Ga": [[4.79, 1.94, 2.51], [2.15, 3.25, 0.61], [3.87, 0.97, 9.67], [1.87, 6.28, 2.02], [2.34, 10.48, 6.9]], "O": [[0.92, 10.09, 5.51], [10.14, 1.63, 5.39], [0.37, 7.19, 2.45], [9.38, 7.67, 6.59], [0.08, 2.74, 8.68], [6.68, 5.23, 5.52], [2.61, 4.56, 8.34], [7.76, 6.04, 2.3], [5.35, 3.23, 7.0], [1.79, 5.05, 0.56], [9.28, 8.86, 9.15], [7.52, 3.18, 8.73], [8.27, 10.46, 6.7], [0.21, 10.51, 10.37], [7.93, 6.32, 10.14], [3.86, 3.14, 1.38], [8.24, 3.22, 3.18], [4.15, 0.41, 3.22], [5.03, 3.16, 3.91], [3.59, 9.42, 5.37], [1.52, 10.07, 2.91], [2.36, 1.98, 9.84], [3.82, 10.39, 8.33], [2.48, 5.01, 3.27], [5.42, 0.79, 5.77], [5.32, 8.26, 10.27], [3.94, 10.34, 0.36], [7.92, 2.96, 6.01], [0.59, 4.14, 5.89], [7.91, 9.62, 1.36], [6.8, 0.08, 9.71], [4.34, 6.57, 4.93], [0.18, 6.36, 8.33], [1.25, 7.0, 5.24], [2.35, 2.15, 4.21], [4.98, 2.43, 9.61], [4.26, 7.33, 7.55], [4.62, 5.33, 10.26], [9.44, 4.27, 0.49], [3.12, 7.62, 2.16], [9.28, 8.79, 3.79], [6.41, 8.43, 5.28], [8.75, 5.13, 7.51], [3.21, 4.16, 5.47], [6.67, 3.96, 0.75], [6.98, 7.8, 7.94], [7.25, 0.08, 3.98], [2.04, 7.83, 10.02], [8.72, 1.62, 0.29], [0.22, 3.31, 3.38], [2.07, 8.66, 7.53], [0.74, 2.12, 0.99], [9.4, 5.5, 4.64], [9.84, 0.71, 2.73], [5.48, 8.98, 2.55], [6.02, 5.4, 7.99], [5.13, 5.35, 2.62], [0.85, 0.22, 8.07], [2.71, 1.67, 6.84], [6.05, 1.24, 1.31]], "Sn": [[8.84, 7.01, 8.48], [6.9, 2.15, 10.31], [0.84, 0.89, 4.15], [5.93, 6.83, 6.41], [4.51, 4.15, 8.57], [2.94, 7.65, 5.99], [9.63, 2.7, 1.77], [9.44, 3.46, 4.83], [10.46, 6.02, 6.29], [5.37, 9.97, 4.42], [3.64, 8.56, 9.15], [5.97, 9.88, 0.77], [4.15, 2.34, 5.62]], "Zn": [[3.26, 9.56, 2.14], [7.06, 4.81, 3.65], [9.3, 6.8, 3.06], [0.63, 8.5, 3.93], [6.08, 6.62, 9.61], [8.33, 8.85, 5.5], [8.92, 10.27, 10.52], [0.6, 8.93, 9.0], [9.31, 3.86, 9.09], [10.11, 0.23, 6.79], [4.92, 7.21, 2.65], [7.41, 9.69, 8.22], [1.7, 5.92, 9.49], [1.51, 3.18, 7.44], [0.66, 0.07, 1.42], [7.36, 1.19, 5.66]]}}, "density": {"method": "The volume that VASP's r²SCAN+rVV10 gave after the learned potential's quench.", "known_error": "It was 4% from the measured density (root mean square) in 45 oxide glasses and dense films.", "g_per_cm3": 5.58}, "thermal_conductivity": {"method": "Calculated by the harmonic theory of Allen and Feldman, in r²SCAN+rVV10 without spin, by our plane-wave PAW DFT code. That relaxed the cell's atoms again at its volume, to 0.003 eV/Å, and found its force constants by perturbation theory, at 500 eV and Γ. They were interpolated to 4×4×4 wavevectors, with the long-ranged forces of the Born charges. A mode's diffusivity sums its couplings to the others by the heat flux, and we gave that sum's delta function a Gaussian's standard deviation of 1.1 meV, which is four spacings of the lower half of the modes. The modes have Bose–Einstein statistics, and the structure is frozen at every temperature. Anharmonicity, the long free paths of sound waves, any electrons' heat and a film's interfaces are left out.", "known_error": "It usually reads low, and it failed its check on films. For about 55 bulk oxide glasses at room temperature, it gave a median 0.8 of the measured value, and 0.65 to 1.1 for eight in ten. About a quarter of those were measured as diffusivities, which we multiplied by our own heat capacities. For 19 oxide and nitride films the median was 0.8 too, but that range was 0.5 to 1.6, and it predicted the changes between one laboratory's films no better than assuming none. In–Zn and In–Ga–Zn oxides read 0.45 to 0.75, and no oxide of Hf or Zr could be checked. Other temperatures are nearly unchecked, and the cold values can be much lower still, as Si₃N₄'s was at 100 K.", "at_300_k_w_per_m_k": 0.767, "along_x_y_and_z_at_300_k_w_per_m_k": [0.785, 0.77, 0.744], "by_temperature_w_per_m_k": {"100 K": 0.41, "150 K": 0.55, "200 K": 0.648, "250 K": 0.717, "300 K": 0.767, "400 K": 0.828, "500 K": 0.862, "600 K": 0.883}}, "dielectric_response": {"method": "Perturbation theory in r²SCAN+rVV10 by our DFT code, on a shifted 2×2×2 mesh, with the ions' part from the harmonic modes at Γ. One soft mode can dominate that part in a cell.", "known_error": "These weren't themselves checked against measurements. In 356 oxide cells both constants were a median 2% above those of a method in VASP, whose static constant erred by about 25% against measured oxides. That one was 1.6 to 1.8 times too high for five of nine films with much La or Zr, and only 0.4 to 0.6 of the four highest measured constants, those of Nb₂O₅, SrTa₂O₆, LaLuO₃ and a bismuth borate.", "electronic_dielectric_constant": 3.82, "static_dielectric_constant": 13.5, "mean_born_charges_e": {"Al": 2.87, "Ga": 2.97, "O": -2.0, "Sn": 3.89, "Zn": 2.15}}, "run_times": ["r²SCAN+rVV10 relaxation, perturbation theory with a field and Allen–Feldman sums in our DFT code (101 atoms): 619 s on 16 vCPUs (AMD EPYC)."]}